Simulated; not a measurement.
{"formula": "NaSbBr2F4", "space_group": "P4_2/m", "property": "band gap", "method": {"name": "HSE06, without phonons or spin–orbit coupling, but for the values that name the coupling", "program": "dft", "known_error": "In our tests on 31 oxides and halides of Zn, Cd, Ga, In, Ge, Sn or Sb, HSE06's gap was nearly always narrower than the measured one, by 0.55 eV on average."}, "notes": ["The change that spin–orbit coupling makes to the gap is from HSE06 made self-consistent with it."], "values": {"band_gap_eV": 3.84, "gap_type": "indirect", "valence_top_at": "A", "conduction_bottom_at": "Γ", "least_direct_gap_eV": 4.05, "least_direct_gap_at": "Γ", "band_gap_with_spin_orbit_eV": 3.78, "least_direct_gap_with_spin_orbit_eV": 4.01}, "structure": {"cell": {"a": 5.967, "c": 9.699}, "sites": [["Na", "2e", 0, 0, 0.25], ["Sb", "2c", 0, 0.5, 0], ["Br", "4j", 0.3205, 0.2349, 0], ["F", "8k", 0.1368, 0.6833, 0.1408]], "relaxed_in": "r²SCAN", "starting_structure": "a calculated one, made by putting other elements into a structure from the Materials Project or the Crystallography Open Database and relaxing it with the learned potential PET-OMat"}, "ground_state": {"method": "r²SCAN", "program": "dft", "energy_above_hull_meV_per_atom": 25, "band_gap_eV": 3.03, "band_gap_with_spin_orbit_eV": 2.97, "magnetic_order": "none"}, "run_times": {"this_property": ["HSE06 single point with band energies, 2 runs (16 atoms, 18 k-points): 21 s (bands at 2 k-points) and 33 s (bands at 4 k-points) on 16 vCPUs (Intel Xeon).", "HSE06+SOC single point with band energies (16 atoms, 18 k-points, bands at 2 k-points): 25 s on 32 vCPUs (AMD EPYC).", "Together these used 28 vCPU-minutes."]}}